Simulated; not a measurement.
{"formula": "BaSrCu2Se2F2", "space_group": "P4mm", "property": "piezoelectric response", "method": {"name": "r²SCAN, from the Berry phases and stresses of strained cells, the Born charges and the vibrations at Γ, at 0 K", "program": "dft", "known_error": "In our tests of r²SCAN on three crystals like wurtzite, d₃₃ was 2 to 20% from the measured one, and a soft crystal's coefficients, or those whose electrons' and atoms' parts largely cancel, can be much further off."}, "notes": ["The coefficients are the independent ones of one domain, in Voigt's notation, with x along a and y in the plane of a and b. e is for a held strain, and d for a free crystal. Both change sign in the inverted crystal.", "The remaining notes are on the crystal's structure and ground state.", "r²SCAN puts Cu's and Ag's filled d levels too high, so such a compound's gap is typically 0.6 to 1.1 eV too narrow, and can close."], "values": {"largest_longitudinal_e_C_per_m2": 0.1, "largest_longitudinal_d_pC_per_N": 2.1, "largest_shear_d_pC_per_N": 4.5, "size_of_hydrostatic_d_pC_per_N": 1.5, "largest_longitudinal_g_mV_m_per_N": 18.4, "largest_thickness_coupling_k2_percent": 0.1, "largest_shear_thickness_coupling_k2_percent": 0.2, "largest_clamped_film_e31f_C_per_m2": 0.15, "largest_harvesting_figure_GPa": 0.21, "e_C_per_m2": {"e15": -0.05, "e31": -0.16, "e33": -0.01}, "d_pC_per_N": {"d15": -4.5, "d31": -1.6, "d33": 1.7}, "elastic_constants_GPa": {"C11": 120, "C12": 28.8, "C13": 48.2, "C33": 81.4, "C44": 11.6, "C66": 21.2}}, "structure": {"cell": {"a": 4.134, "c": 9.022}, "sites": [["Ba", "1a", 0, 0, 0], ["Sr", "1b", 0.5, 0.5, 0.3323], ["Cu", "2c", 0.5, 0, 0.659], ["Se", "1a", 0, 0, 0.501], ["Se", "1b", 0.5, 0.5, 0.8199], ["F", "2c", 0.5, 0, 0.1803]], "relaxed_in": "r²SCAN", "starting_structure": "a calculated one from the Open Quantum Materials Database"}, "ground_state": {"method": "r²SCAN", "program": "dft", "energy_above_hull_meV_per_atom": 6, "magnetic_order": "none"}, "notes_on_the_results": {"notes": ["The longitudinal e is largest in size along any direction 54° from c, at −0.10 C/m². Of that, 0.00 comes from the electrons with the atoms held, and −0.10 from the atoms' shifts, to which the vibration at 119 cm⁻¹ (68% Se and 21% Cu, by kinetic energy) gives −0.09.", "A plate's most nearly longitudinal thickness vibration has a coupling k² of up to 0.1%, with the plate's normal along (x, y, z) = (0.55, 0.55, 0.63). Along it, the static permittivity with the cell held is 12.6, and the stiffness against stretching is 82 GPa. A shear thickness vibration's k² is up to 0.2%, with the normal along (x, y, z) = (0.32, 0.32, 0.89). Its motion is along (x, y, z) = (0.64, 0.64, −0.43), with an e of 0.07 C/m² in size and a stiffness at zero field of 17.1 GPa. The static permittivity along that normal is 12.2.", "In a film that its substrate holds in the plane, the transverse coefficient e₃₁,f, which is the charge on its faces for a stretch in the plane, is up to 0.15 C/m² in size, with the film's normal along c. With that normal, e₃₁,f is −0.15 C/m² for any stretch in the plane. Of the −0.15, +0.02 comes from the electrons with the atoms held, and −0.17 from the atoms' shifts, to which the vibration at 133 cm⁻¹ (52% Cu and 44% Se, by kinetic energy) gives −0.10. The harvesting figure e₃₁,f²/ε is up to 0.21 GPa, with the normal along c, where the film's relative permittivity is 11.9.", "In size, the largest longitudinal d is 2.1 pC/N, along any direction 59° from c. The largest voltage coefficient g of a plate with electrodes on its faces, which is d over the free crystal's permittivity, both along its normal, is 18.4 mV m/N, along any direction 59° from c. The largest shear coefficient of any cut is 4.5 pC/N in size, with the field along any direction normal to c, and the shear in a plane that contains the field. The hydrostatic coefficient, which is the polarisation that an equal pressure on all sides gives, is 1.5 pC/N in size. For a field along the polar axis, in whichever sense gives the larger result, the least of the three principal strain coefficients is −1.6 pC/N."]}, "run_times": {"this_property": ["r²SCAN DFPT Γ-point phonons, permittivity and Born charges with their ground state (8 atoms, 100 k-points, further k-points of its own for the field's response): 36 s on 16 vCPUs (AMD EPYC).", "r²SCAN single point with Berry-phase polarisation, 5 runs (8 atoms, 256 k-points): 14 to 23 s each on 4 vCPUs (AMD EPYC), summing to 95 s.", "Together these used 16 vCPU-minutes."]}}